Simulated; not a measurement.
{"property": "hyperfine couplings of a paramagnetic defect, as ESR and ENDOR would see them", "host": "β-Si₃N₄", "formula": "Si3N4", "defect": "Au on a site of Si", "symbol": "Au_Si", "charge": 1, "spin_S": "1", "method": "Every coupling is calculated by DFT, and not measured, in the plane-wave PAW program VASP 6.6.1 (a patched build), with the tensors as in Szász, Hornos, Marsman and Gali (Phys. Rev. B 88, 075202). Each is under its method's name: the screened hybrid HSE06; DD-PBE0, an unscreened hybrid with a share of 1/ε∞ = 0.248 of exact exchange (with ε∞ from r²SCAN in our DFT code); the meta-GGA r²SCAN; or the GGA PBEsol. With less exact exchange a trapped carrier tends to spread further. The cell has 168 sites, on r²SCAN's lattice from our DFT code, with the Γ point alone, a cutoff of 400 eV and the PAW files Au, N and Si_GW. The starting structure and the spin came from an earlier search over sites, shapes and spins, in r²SCAN and HSE06 in our DFT code. HSE06 relaxed it at that spin, aiming at forces under 0.05 eV/Å. Each method was then made self-consistent at that one structure and spin, from HSE06's orbitals. The contact term includes VASP's perturbative term for the core's polarisation at Au and N, which VASP finds with a GGA's potential in every method. It leaves out the frozen core's polarisation at Si. No quadrupole coupling is given for Au, as the field gradient there depends too much on the PAW file or on spin–orbit coupling. No zero-field splitting is given, since this method can't give one for spins on heavier atoms or on separate anions. The calculation is scalar-relativistic, with no spin–orbit coupling, and so has no g shift and no orbital term. It has no vibrations either. Nuclear spins, moments and abundances are from EasySpin's table, after Stone (IAEA INDC(NDS)-0658 and 0650).", "lab_check": "For transition-metal guests' own nuclei, the method missed its check against 28 measured couplings: HSE06's median error in a coupling's size was 39%, with 8 within 30%. DD-PBE0's was 39%, r²SCAN's 51% and PBEsol's 48%. Even the 16 d³ and d⁵ ions of V to Fe, which have little orbital moment, were all too small in size in HSE06, by 30 to 57%. The 5 d⁷ and d⁸ ions of Co, Ni and Cu, whose orbital term is left out, were all too large, by 15 to 216%. For nuclei other than transition-metal guests' own, the method passed its check against 73 measured couplings of 45 centres: HSE06's median error in a coupling's size was 7%, with 65 within 30%. DD-PBE0's was 7%, r²SCAN's 10% and PBEsol's 19%. HSE06's median error in 16 measured quadrupole couplings' sizes was 8%, and 58 of 71 centres had the point group of their source's model. Signs weren't checked, and many of the measured values were read from abstracts or from others' tables. Another 8 measured centres have no finished calculation.", "known_error": "In tests in HSE06 on a few centres, the largest coupling of the atom with the most spin changed by up to 7% in a cell twice as large (5 centres, in SiC, AlN, Si₃N₄ and HfO₂), by up to 3% with a higher cutoff and finer grids (9 centres), and by under 1% when relaxed further (10). In the first two of those tests, weaker couplings changed by up to 11% and 6%. All of those were at the Γ point. For five more centres in smaller cells of InGaZnO₄, In₂O₃ and ZnO, three of them at a mean-value point, the higher cutoff and finer grids changed none by over 4%. In narrower gaps the spin reaches further, and the errors are larger: for Se⁺ in Si, in PBEsol, 512 sites on a mesh changed the nearest Si's coupling by about 20%, and a weaker one by over a factor of two. Each PAW file was tested on a few small radicals or free ions, against all-electron X2C in PySCF in the same functional, with the coupling's operator by our own code. Each isotope below has VASP's error in a for the worst test with s-like spin, and for the worst with pure p or d spin, whose a comes from polarisation alone, where there was such a test. Those errors are percentages of the all-electron HSE06 value, and a positive one lies on the side away from zero. With p or d spin, much of r²SCAN's and PBEsol's difference from HSE06 in a is this error in the core's treatment, so b and the atoms' spins compare the functionals more fairly. The field gradients weren't tested in that way. Quadrupole couplings of B, Zn, Ga, Ge and In may be somewhat off. Searching 47 defects again, with three times the random moves, found a state that was over 0.1 eV lower at 5 of their 154 stable charges (3%), all in oxides.", "definitions": "Couplings are for H = S·A·I, with the state's whole spin S, and include the sign of the isotope's magnetic moment. The isotropic part a is the contact term. The axial part b is half of the dipolar principal value of largest size, so an axial tensor has a + 2b along its axis and a − b across it. At g = 2, 28.0 MHz splits a line by 1 mT. Vzz is the electric field gradient's principal value of largest size, and η is |Vxx − Vyy|/|Vzz|. In the methods other than HSE06, b and Vzz are from the principal values whose axes lie nearest to HSE06's. An atom's spin is the net spin, in electrons, of all the space that is nearer to it than to any other atom, so a vacancy's is shared among its neighbours. The parts by angular momentum are those within its PAW sphere, which misses much of a diffuse orbital and can take in some of a neighbour's. Places are in Å from the defect's middle. They and the axes are in the Cartesian frame of the primitive cell below. A small v is a vacancy.", "notes": ["Another state, with S = 0, was relaxed too, and in HSE06 lies 0.14 eV above this one.", "Spin lies in the d shell of Au. Except in high-spin d⁵ and octahedral d³, the missing orbital term can change its couplings by up to a factor of three, or even their sign."], "structure_in_HSE06": {"in_words": "One Au lies 0.38 Å from a 4-fold site of Si, with 4 N at 1.94 to 2.14 Å.", "atoms_as_element_x_y_z_spin": ["Au 0.00 0.00 0.00 0.33", "N -1.79 -0.46 -0.58 0.56", "N 1.27 0.04 1.49 0.01", "N -0.21 2.02 -0.17 0.14", "N 1.06 -0.18 -1.85 0.42", "N -1.51 -0.40 -3.07 0.23"]}, "spin_on_all_atoms_by_element": {"HSE06": {"Au": 0.33, "N": 1.63, "Si": 0.04}, "DD-PBE0": {"Au": 0.33, "N": 1.63, "Si": 0.04}, "r²SCAN": {"Au": 0.36, "N": 1.6, "Si": 0.04}, "PBEsol": {"Au": 0.35, "N": 1.58, "Si": 0.07}}, "isotopes": {"¹⁹⁷Au": {"I": "3/2", "γ/2π_MHz/T": 0.741, "Q_barn": 0.547, "natural_abundance_percent": 100.0, "tests_on_radicals": {"with pure d spin": {"all_electron_a_in_HSE06_MHz": -179, "VASP's_error_percent": {"HSE06": -9, "PBEsol": 14}}, "with s-like spin": {"all_electron_a_in_HSE06_MHz": 2786, "VASP's_error_percent": {"HSE06": 5, "r²SCAN": 8, "PBEsol": 12}}, "VASP's_error_in_b_in_HSE06_percent": 25}}, "¹⁴N": {"I": "1", "γ/2π_MHz/T": 3.078, "Q_barn": 0.02044, "natural_abundance_percent": 99.632, "tests_on_radicals": {"with s-like spin": {"all_electron_a_in_HSE06_MHz": 127, "VASP's_error_percent": {"HSE06": 2, "r²SCAN": 13, "PBEsol": 5}}, "with pure p spin": {"all_electron_a_in_HSE06_MHz": 26.2, "VASP's_error_percent": {"HSE06": 6, "r²SCAN": 67, "PBEsol": 22}}, "VASP's_error_in_b_in_HSE06_percent": 3}}, "²⁹Si": {"I": "1/2", "γ/2π_MHz/T": -8.465, "natural_abundance_percent": 4.6832, "tests_on_radicals": {"with s-like spin": {"all_electron_a_in_HSE06_MHz": -416, "VASP's_error_percent": {"HSE06": 1, "r²SCAN": -5, "PBEsol": 2}}, "with pure p spin": {"all_electron_a_in_HSE06_MHz": -145, "VASP's_error_percent": {"HSE06": 3, "r²SCAN": -15, "PBEsol": 8}}, "VASP's_error_in_b_in_HSE06_percent": -1}}}, "about_the_shells": "No symmetry was imposed on the runs. The approximate point group has those of the crystal's operations that keep the nearby atoms within 0.07 Å (0.2 Å in a flexible network, if its bonds match), and the main spins and their couplings within 15%, in HSE06 or on a mesh if one was run. Spins and tensors are averaged over it, since the supercell and its k-point often have less symmetry than the defect. Where they split like nuclei by more than that, the group found is too low. A shell is the nuclei of one element that lie about as far from the defect's middle and whose principal values match within about 5% of the largest, by symmetry or by chance. Its values are their mean, and its place, neighbours and axis are those of one of them. Only the defect's own atoms, those with the most spin and the most strongly coupled are given, and none that lies nearly as close to the defect's image in the next cell. The values are for one frozen structure, whose spin can be gathered on fewer atoms than ESR finds. A real centre that hops or tunnels between like distortions shows their average, and one on another of the host's sites may differ.", "approximate_point_group": "C1", "shells": [{"nucleus": "¹⁹⁷Au", "count": 1, "role": "the defect's own", "place_Å": "0.00 0.00 0.00", "from_the_nearest_atom_with_the_most_spin_Å": 1.94, "neighbours": "4 N at 1.94 to 2.14 Å", "spin_on_each_atom": {"HSE06": 0.33, "DD-PBE0": 0.331, "r²SCAN": 0.359, "PBEsol": 0.352}, "spin_in_its_sphere_in_HSE06": {"s": -0.017, "p": 0.046, "d": 0.288}, "isotropic_a_MHz": {"HSE06": -82.4, "DD-PBE0": -83.0, "r²SCAN": -70.8, "PBEsol": -44.4}, "core's_part_of_a_in_HSE06_MHz": -26.1, "axial_b_MHz": {"HSE06": 9.26, "DD-PBE0": 9.31, "r²SCAN": 7.98, "PBEsol": 6.87}, "principal_values_in_HSE06_MHz": [-95.8, -87.5, -63.9], "axis_of_b_in_HSE06": "-0.65 0.13 0.75"}, {"nucleus": "¹⁴N", "count": 1, "role": "the one with the most spin in HSE06", "place_Å": "-1.79 -0.46 -0.58", "neighbours": "2 Si at 1.76 to 1.77 Å and 1 Au at 1.94 Å", "spin_on_each_atom": {"HSE06": 0.561, "DD-PBE0": 0.564, "r²SCAN": 0.48, "PBEsol": 0.399}, "spin_in_its_sphere_in_HSE06": {"s": 0.021, "p": 0.393}, "isotropic_a_MHz": {"HSE06": 20.8, "DD-PBE0": 20.8, "r²SCAN": 22.5, "PBEsol": 11.4}, "core's_part_of_a_in_HSE06_MHz": -14.8, "axial_b_MHz": {"HSE06": 13.3, "DD-PBE0": 13.4, "r²SCAN": 11.6, "PBEsol": 9.1}, "principal_values_in_HSE06_MHz": [47.5, 9.21, 5.8], "axis_of_b_in_HSE06": "0.10 0.03 0.99", "quadrupole_coupling_eQVzz/h_MHz": {"HSE06": -1.9, "DD-PBE0": -1.91, "r²SCAN": -1.65, "PBEsol": -1.42}, "η_in_HSE06": 0.93}, {"nucleus": "¹⁴N", "count": 1, "place_Å": "1.06 -0.18 -1.85", "from_the_nearest_atom_with_the_most_spin_Å": 3.14, "neighbours": "2 Si at 1.69 to 1.70 Å and 1 Au at 2.14 Å", "spin_on_each_atom": {"HSE06": 0.422, "DD-PBE0": 0.423, "r²SCAN": 0.392, "PBEsol": 0.342}, "spin_in_its_sphere_in_HSE06": {"s": 0.02, "p": 0.296}, "isotropic_a_MHz": {"HSE06": 21.8, "DD-PBE0": 21.8, "r²SCAN": 25.2, "PBEsol": 15.5}, "core's_part_of_a_in_HSE06_MHz": -10.7, "axial_b_MHz": {"HSE06": 9.82, "DD-PBE0": 9.87, "r²SCAN": 8.62, "PBEsol": 6.5}, "principal_values_in_HSE06_MHz": [41.5, 13.2, 10.8], "axis_of_b_in_HSE06": "-0.55 0.08 0.83", "quadrupole_coupling_eQVzz/h_MHz": {"HSE06": 4.0, "DD-PBE0": 4.01, "r²SCAN": 3.51, "PBEsol": 2.99}, "η_in_HSE06": 0.84}, {"nucleus": "¹⁴N", "count": 1, "place_Å": "-1.51 -0.40 -3.07", "from_the_nearest_atom_with_the_most_spin_Å": 2.5, "neighbours": "3 Si at 1.76 to 1.77 Å", "spin_on_each_atom": {"HSE06": 0.229, "DD-PBE0": 0.229, "r²SCAN": 0.203, "PBEsol": 0.187}, "spin_in_its_sphere_in_HSE06": {"s": 0.009, "p": 0.165}, "isotropic_a_MHz": {"HSE06": 7.81, "DD-PBE0": 7.74, "r²SCAN": 8.51, "PBEsol": 4.46}, "core's_part_of_a_in_HSE06_MHz": -6.26, "axial_b_MHz": {"HSE06": 6.3, "DD-PBE0": 6.3, "r²SCAN": 5.58, "PBEsol": 4.87}, "principal_values_in_HSE06_MHz": [20.4, 1.58, 1.43], "axis_of_b_in_HSE06": "0.00 -0.01 1.00", "quadrupole_coupling_eQVzz/h_MHz": {"HSE06": -0.55, "DD-PBE0": -0.56, "r²SCAN": -0.82, "PBEsol": -0.83}, "η_in_HSE06": 0.16}, {"nucleus": "¹⁴N", "count": 1, "place_Å": "-0.21 2.02 -0.17", "from_the_nearest_atom_with_the_most_spin_Å": 2.98, "neighbours": "2 Si at 1.74 to 1.75 Å and 1 Au at 2.04 Å", "spin_on_each_atom": {"HSE06": 0.143, "DD-PBE0": 0.142, "r²SCAN": 0.158, "PBEsol": 0.173}, "spin_in_its_sphere_in_HSE06": {"s": 0.006, "p": 0.1}, "isotropic_a_MHz": {"HSE06": 5.42, "DD-PBE0": 5.34, "r²SCAN": 8.13, "PBEsol": 6.01}, "core's_part_of_a_in_HSE06_MHz": -3.77, "axial_b_MHz": {"HSE06": 4.13, "DD-PBE0": 4.11, "r²SCAN": 4.28, "PBEsol": 4.02}, "principal_values_in_HSE06_MHz": [13.7, 1.63, 0.95], "axis_of_b_in_HSE06": "-0.69 0.71 0.10", "quadrupole_coupling_eQVzz/h_MHz": {"HSE06": 4.89, "DD-PBE0": 4.89, "r²SCAN": 4.48, "PBEsol": 3.99}, "η_in_HSE06": 0.8}, {"nucleus": "²⁹Si", "count": 1, "place_Å": "0.12 0.30 -3.16", "from_the_nearest_atom_with_the_most_spin_Å": 3.3, "neighbours": "4 N at 1.69 to 1.77 Å", "spin_on_each_atom": {"HSE06": 0.009, "DD-PBE0": 0.009, "r²SCAN": 0.008, "PBEsol": 0.012}, "spin_in_its_sphere_in_HSE06": {"s": -0.002, "p": -0.003, "d": 0.009}, "isotropic_a_MHz": {"HSE06": 11.3, "DD-PBE0": 11.3, "r²SCAN": 10.7, "PBEsol": 6.38}, "axial_b_MHz": {"HSE06": -0.81, "DD-PBE0": -0.82, "r²SCAN": -0.7, "PBEsol": -0.58}, "principal_values_in_HSE06_MHz": [12.3, 12.0, 9.71], "axis_of_b_in_HSE06": "0.94 -0.28 0.22"}, {"nucleus": "²⁹Si", "count": 1, "place_Å": "-1.80 -2.20 -0.28", "from_the_nearest_atom_with_the_most_spin_Å": 1.77, "neighbours": "4 N at 1.70 to 1.77 Å", "spin_on_each_atom": {"HSE06": 0.002, "DD-PBE0": 0.002, "r²SCAN": 0.001, "PBEsol": 0.004}, "spin_in_its_sphere_in_HSE06": {"s": -0.002, "p": -0.005, "d": 0.004}, "isotropic_a_MHz": {"HSE06": 8.96, "DD-PBE0": 9.02, "r²SCAN": 8.06, "PBEsol": 4.96}, "axial_b_MHz": {"HSE06": -0.28, "DD-PBE0": -0.28, "r²SCAN": -0.28, "PBEsol": -0.31}, "principal_values_in_HSE06_MHz": [9.31, 9.18, 8.41], "axis_of_b_in_HSE06": "0.46 0.89 0.08"}, {"nucleus": "²⁹Si", "count": 1, "place_Å": "-3.06 0.73 -0.27", "from_the_nearest_atom_with_the_most_spin_Å": 1.76, "neighbours": "4 N at 1.70 to 1.76 Å", "spin_on_each_atom": {"HSE06": 0.008, "DD-PBE0": 0.008, "r²SCAN": 0.007, "PBEsol": 0.011}, "spin_in_its_sphere_in_HSE06": {"s": -0.001, "p": -0.004, "d": 0.007}, "isotropic_a_MHz": {"HSE06": 6.56, "DD-PBE0": 6.59, "r²SCAN": 6.05, "PBEsol": 2.83}, "axial_b_MHz": {"HSE06": -0.29, "DD-PBE0": -0.3, "r²SCAN": -0.19, "PBEsol": -0.23}, "principal_values_in_HSE06_MHz": [6.99, 6.71, 5.98], "axis_of_b_in_HSE06": "-0.69 0.69 -0.19"}], "agreement_between_methods": {"about": "Each is against HSE06. The overlap is 1 − Σ|s − s′|/Σ(|s| + |s′|) over all atoms, and is 1 where their spins are the same. The counts and the mean are over the shells above that have a principal value of 5 MHz or more in HSE06, and the mean is of the changes' sizes, in the principal value whose axis lies nearest to that of HSE06's largest. DD-PBE0 has nearly HSE06's share of exact exchange in this host, so their agreement is little test.", "DD-PBE0": {"overlap_of_the_atoms'_spins": 1.0, "shells_with_the_same_sign_of_a": "8 of 8", "same_strongest_shell": true, "mean_change_in_the_largest_principal_value_percent": 0}, "r²SCAN": {"overlap_of_the_atoms'_spins": 0.93, "shells_with_the_same_sign_of_a": "8 of 8", "same_strongest_shell": true, "mean_change_in_the_largest_principal_value_percent": 9}, "PBEsol": {"overlap_of_the_atoms'_spins": 0.86, "shells_with_the_same_sign_of_a": "8 of 8", "same_strongest_shell": true, "mean_change_in_the_largest_principal_value_percent": 35}}, "host_crystal": {"space_group": "P6_3/m", "primitive_cell_Å": ["0.0000 0.0000 -2.9061", "3.8027 -6.5865 0.0000", "-7.6055 0.0000 0.0000"], "supercell_matrix": [[0, 2, 1], [0, 1, -1], [-4, -1, 0]], "nearest_image_Å": 13.2}, "run_times": ["a rough start in PBEsol or PBEsol+U, an HSE06 relaxation, and the couplings in HSE06 and then in the three other methods, in VASP (168 atoms): 2,372 s on 16 vCPUs (AMD EPYC).", "a rough start in PBEsol or PBEsol+U and an HSE06 relaxation of the other state, in VASP (168 atoms): 2,307 s on 16 vCPUs (AMD EPYC)."]}